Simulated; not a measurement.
{"material": "amorphous SiO₂/largely crystalline HfO₂ with an oxide layer of 50% Ba and 50% Sc", "family": "dipole layers between amorphous silica and largely crystalline hafnia", "design": {"dopant": "Sc", "codopant": "Ba", "share": 50}, "added_cations_1e14_per_cm2": {"Ba": 3.63, "Sc": 3.63}, "method": "Learned potentials made this structure. NEP89 quenched the two films, and PET-MAD relaxed them, and then, with every mass set to 25 u, melted the middle of the stack at 5000 K, held it at 3200 K for 4.5 ps, cooled it to 1400 K in 9 ps and then to 100 K, and relaxed it. r²SCAN at 500 eV (PAW, Γ point, dipole correction) then relaxed it for up to 12 steps, towards 0.12 eV/Å. Atoms tagged 0 stayed where the potentials put them, and those tagged 2 moved as one body. The undoped stacks' and crystalline oxides' values were calculated beforehand in the DFT code, with the same PAW files. A threshold shift is the vacuum step of a blank, which is the same stack with a layer of HfO₂, less this stack's.", "check_against_measurements": "This method missed its check: for six elements, differences between mean shifts were 0.32 V off, where 0.25 was allowed and predicting no change gives 0.44. That supports a large change's direction, and not its size. The other quantities are unchecked. No measured shift was compared for Ba. Measured with Sc alone, in other stacks: −0.05 V for a whole film of its oxide, with fixed charge taken out (Adachi et al., ECS Transactions 11(4), 157, 2007).", "limits": "There is no silicon channel, gate metal or fixed charge, and the layer was put at the interface by hand. The potentials have no explicit long-range electrostatics. PET-MAD's energies favour large dipoles more than r²SCAN's do, so it probably exaggerates differences between layers. The slab's free faces can set its gap. The melt's height is fixed by an assumed volume for each oxide, which the added thickness mostly repeats.", "note": "This is one small glass. Its step scatters from glass to glass by 0.6 to 1.2 V, depending on the layer, so only the mean of many is a prediction. A state's shares are as the DFT code divides it among the atoms, and another division would give other shares.", "zero_of_the_shifts": "The blank only adds HfO₂ to HfO₂, which should shift nothing, yet its vacuum step lies 0.26 ± 0.05 V from that of the stack with no layer, for an unknown cause. So the zero of these shifts is unsure by about that much, and those from the blank were mostly more negative than the measured ones.", "threshold_shift_of_all_cells_V": {"mean": -0.88, "standard_error": 0.081, "cells": 128, "mean_from_the_stack_with_no_layer": -0.615}, "r2SCAN": {"vacuum_step_hafnia_less_silica_eV": -1.118, "slab_gap_eV": 4.28, "highest_filled_state_shares": {"Si": 0.01, "O": 0.92, "Hf": 0.0, "Sc": 0.02, "Ba": 0.05}, "lowest_empty_state_shares": {"Si": 0.0, "O": 0.4, "Hf": 0.59, "Sc": 0.01, "Ba": 0.0}, "threshold_shift_V": -0.903, "largest_force_left_eV_per_angstrom": 0.062, "dopants": {"Ba": {"effective_coordination_number": 5.85, "oxygen_bond_angstrom": 2.763, "share_of_its_oxygens_on_Si": 0.57, "share_of_its_oxygens_on_Hf": 0.48}, "Sc": {"effective_coordination_number": 4.54, "oxygen_bond_angstrom": 2.065, "share_of_its_oxygens_on_Si": 0.33, "share_of_its_oxygens_on_Hf": 0.61}}, "Si_O_Si_bridges": 43, "oxygens_on_one_Si": 10, "O_O_bonds": 0}, "structure_from_the_learned_potentials": {"cell_angstrom": [10.5, 10.5, 29.0], "elements": "Si O O Si O O Si O O O O O O O O O O O Si Si O Si O O O O Si Si O O Si O O Si Si O Si O Si Si O O O O Si Si O O O O O O O Si Si O O O Si Si Si O O Si O O O Si O O O Si O Hf Hf O Hf O O O Hf O O Hf O O O O O O Hf Hf Hf O O O O Hf O Hf Hf O O Hf Hf O O Hf O Hf Hf O Hf O Hf O Hf O O O O O Hf O O Hf O O O Hf O O O O O O O O O O O Hf O Hf O Sc O O O O Ba O O Ba Sc O Ba Sc Ba O Sc O", "tags": "110110010111001001101111011001000100010100000111100100100011011010001010111222122112212221121211222211121221122221121111221122121121211221221112111111111111111111", "positions_angstrom": [[4.188, 9.887, 12.529], [2.912, 0.287, 12.818], [6.627, 9.704, 5.311], [9.161, 2.159, 11.679], [9.145, 5.913, 11.643], [6.718, 4.893, 7.504], [4.509, 2.993, 8.218], [5.874, 2.922, 9.091], [7.6, 8.615, 7.602], [10.209, 1.172, 12.408], [7.419, 8.779, 14.959], [6.588, 5.824, 12.305], [5.556, 5.339, 5.167], [1.045, 4.351, 5.828], [3.963, 9.567, 9.643], [8.348, 3.036, 8.168], [1.243, 9.675, 5.442], [7.445, 4.69, 10.092], [3.076, 8.361, 10.29], [0.204, 8.68, 6.218], [7.38, 9.71, 12.576], [6.842, 0.092, 11.319], [3.021, 3.518, 13.31], [1.497, 8.804, 10.197], [4.457, 6.346, 7.287], [6.92, 9.858, 9.888], [6.646, 9.879, 14.115], [7.862, 9.688, 6.387], [9.864, 2.401, 6.131], [3.351, 6.89, 9.623], [4.021, 10.445, 8.327], [7.293, 3.114, 5.719], [2.915, 6.08, 5.194], [0.717, 2.226, 9.567], [3.371, 5.82, 8.35], [4.822, 3.277, 6.638], [7.117, 3.914, 8.748], [0.461, 0.632, 9.225], [1.555, 5.878, 6.084], [7.584, 6.004, 11.071], [3.652, 4.265, 8.767], [3.831, 10.454, 5.207], [1.917, 5.953, 7.665], [3.85, 1.557, 8.417], [6.113, 4.17, 6.166], [1.664, 3.944, 14.062], [3.675, 8.491, 11.808], [9.342, 9.074, 9.83], [5.267, 0.376, 11.679], [1.891, 1.73, 6.06], [5.171, 9.845, 7.346], [1.11, 2.457, 14.515], [8.015, 0.734, 6.876], [0.844, 2.901, 6.564], [9.527, 4.887, 12.844], [9.223, 9.119, 5.709], [2.683, 10.059, 7.492], [0.941, 3.118, 8.178], [0.321, 9.524, 9.302], [7.85, 8.661, 9.265], [2.395, 0.167, 6.005], [0.617, 4.518, 12.911], [9.135, 5.575, 14.258], [8.362, 2.306, 6.697], [1.913, 2.329, 10.626], [4.749, 7.971, 5.288], [0.517, 7.113, 5.826], [4.431, 6.442, 5.673], [7.465, 7.277, 10.026], [0.293, 8.938, 7.825], [9.85, 2.739, 10.333], [5.069, 9.499, 5.746], [5.212, 9.295, 18.193], [6.448, 2.272, 19.613], [9.084, 0.416, 18.355], [3.745, 9.176, 22.013], [4.863, 7.428, 22.302], [6.228, 0.425, 23.774], [2.429, 3.935, 19.536], [3.744, 5.682, 22.014], [4.86, 0.427, 22.299], [1.628, 4.898, 15.36], [7.612, 4.141, 19.487], [7.526, 9.17, 23.403], [3.745, 2.179, 22.012], [2.433, 7.211, 19.479], [8.996, 5.674, 22.014], [6.272, 2.171, 21.816], [8.67, 0.421, 23.825], [0.06, 7.518, 15.858], [1.557, 8.623, 16.56], [2.278, 9.175, 23.407], [1.302, 5.553, 19.758], [3.421, 3.929, 23.826], [9.398, 0.704, 16.303], [5.206, 3.927, 20.193], [8.67, 3.919, 23.824], [4.86, 3.93, 22.3], [8.675, 7.423, 23.831], [7.523, 2.17, 23.4], [3.903, 0.482, 18.585], [8.036, 9.186, 18.167], [5.191, 1.966, 18.091], [2.275, 2.177, 23.402], [4.046, 7.612, 18.295], [0.979, 3.927, 23.776], [8.997, 9.17, 22.013], [1.271, 9.195, 19.759], [10.344, 3.93, 20.144], [10.114, 7.422, 22.305], [10.11, 3.922, 22.301], [1.026, 9.166, 21.823], [7.525, 5.672, 23.403], [10.371, 0.282, 20.084], [6.612, 9.182, 19.688], [3.427, 7.429, 23.833], [1.393, 2.218, 19.662], [7.592, 7.276, 19.73], [2.434, 1.726, 17.732], [5.134, 0.455, 20.208], [6.274, 9.169, 21.819], [6.233, 7.423, 23.776], [9.224, 3.894, 18.306], [2.45, 0.492, 20.05], [6.229, 3.926, 23.774], [2.275, 5.678, 23.406], [2.678, 9.339, 18.178], [1.022, 2.171, 21.818], [8.606, 5.864, 17.343], [10.249, 5.528, 15.978], [6.273, 5.672, 21.818], [3.142, 7.378, 16.525], [1.023, 5.671, 21.82], [0.447, 5.317, 17.972], [6.374, 3.655, 15.348], [3.421, 0.428, 23.824], [8.994, 2.17, 22.01], [5.252, 5.989, 17.983], [0.984, 7.422, 23.781], [0.979, 0.427, 23.775], [7.613, 0.518, 19.833], [6.278, 5.675, 19.716], [5.095, 7.479, 20.182], [10.111, 0.421, 22.301], [7.888, 2.193, 17.953], [7.713, 2.329, 15.838], [10.426, 7.425, 20.12], [10.466, 2.155, 18.247], [5.062, 9.49, 13.853], [9.464, 3.588, 16.247], [5.687, 3.278, 12.807], [0.14, 9.133, 18.067], [8.73, 3.446, 12.637], [9.758, 9.512, 14.015], [1.762, 1.782, 12.503], [7.672, 1.503, 11.348], [3.904, 3.913, 17.001], [9.129, 7.524, 18.453], [6.7, 6.357, 15.134], [1.417, 10.229, 15.525], [0.734, 1.53, 16.262], [6.904, 0.922, 14.544]]}, "structure_after_r2SCAN": {"cell_angstrom": [10.5, 10.5, 29.0], "elements": "Si O O Si O O Si O O O O O O O O O O O Si Si O Si O O O O Si Si O O Si O O Si Si O Si O Si Si O O O O Si Si O O O O O O O Si Si O O O Si Si Si O O Si O O O Si O O O Si O Hf Hf O Hf O O O Hf O O Hf O O O O O O Hf Hf Hf O O O O Hf O Hf Hf O O Hf Hf O O Hf O Hf Hf O Hf O Hf O Hf O O O O O Hf O O Hf O O O Hf O O O O O O O O O O O Hf O Hf O Sc O O O O Ba O O Ba Sc O Ba Sc Ba O Sc O", "tags": "110110010111001001101111011001000100010100000111100100100011011010001010111222122112212221121211222211121221122221121111221122121121211221221112111111111111111111", "positions_angstrom": [[4.225, 9.925, 12.468], [2.942, 0.308, 12.751], [6.627, 9.704, 5.311], [9.188, 2.218, 11.631], [9.176, 5.956, 11.433], [6.718, 4.893, 7.504], [4.509, 2.993, 8.218], [5.878, 2.917, 9.084], [7.6, 8.615, 7.602], [10.231, 1.219, 12.338], [7.446, 8.932, 14.929], [6.639, 5.928, 12.26], [5.556, 5.339, 5.167], [1.045, 4.351, 5.828], [3.979, 9.553, 9.628], [8.348, 3.036, 8.168], [1.243, 9.675, 5.442], [7.387, 4.707, 10.089], [3.091, 8.359, 10.286], [0.204, 8.68, 6.218], [7.396, 9.765, 12.506], [6.864, 0.161, 11.264], [3.094, 3.614, 13.121], [1.513, 8.819, 10.186], [4.457, 6.346, 7.287], [6.958, 9.938, 9.83], [6.674, 9.997, 14.047], [7.862, 9.688, 6.387], [9.864, 2.401, 6.131], [3.354, 6.884, 9.626], [4.021, 10.445, 8.327], [7.293, 3.114, 5.719], [2.915, 6.08, 5.194], [0.72, 2.219, 9.543], [3.371, 5.82, 8.35], [4.822, 3.277, 6.638], [7.117, 3.914, 8.748], [0.432, 0.633, 9.197], [1.555, 5.878, 6.084], [7.589, 6.064, 10.992], [3.652, 4.265, 8.767], [3.831, 10.454, 5.207], [1.917, 5.953, 7.665], [3.85, 1.557, 8.417], [6.113, 4.17, 6.166], [1.738, 4.111, 13.82], [3.705, 8.499, 11.798], [9.349, 9.068, 9.831], [5.281, 0.415, 11.598], [1.891, 1.73, 6.06], [5.171, 9.845, 7.346], [1.131, 2.654, 14.296], [8.015, 0.734, 6.876], [0.844, 2.901, 6.564], [9.594, 4.99, 12.665], [9.223, 9.119, 5.709], [2.683, 10.059, 7.492], [0.941, 3.118, 8.178], [0.324, 9.525, 9.298], [7.851, 8.7, 9.246], [2.395, 0.167, 6.005], [0.695, 4.678, 12.667], [9.211, 5.757, 14.033], [8.362, 2.306, 6.697], [1.937, 2.294, 10.567], [4.749, 7.971, 5.288], [0.517, 7.113, 5.826], [4.431, 6.442, 5.673], [7.409, 7.322, 9.964], [0.293, 8.938, 7.825], [9.872, 2.787, 10.284], [5.069, 9.499, 5.746], [5.311, 9.501, 17.895], [6.515, 2.48, 19.332], [9.151, 0.623, 18.117], [3.843, 9.378, 21.722], [4.961, 7.63, 22.011], [6.326, 0.627, 23.483], [2.512, 4.132, 19.228], [3.842, 5.884, 21.722], [4.958, 0.629, 22.008], [1.709, 5.078, 15.106], [7.693, 4.352, 19.228], [7.624, 9.372, 23.112], [3.843, 2.381, 21.72], [2.526, 7.392, 19.155], [9.094, 5.876, 21.723], [6.37, 2.373, 21.525], [8.768, 0.623, 23.534], [0.17, 7.69, 15.623], [1.662, 8.827, 16.288], [2.376, 9.377, 23.116], [1.395, 5.751, 19.477], [3.519, 4.131, 23.535], [9.439, 0.906, 16.061], [5.284, 4.135, 19.894], [8.768, 4.121, 23.532], [4.958, 4.132, 22.008], [8.773, 7.625, 23.54], [7.621, 2.372, 23.109], [3.994, 0.675, 18.3], [8.138, 9.39, 17.925], [5.262, 2.161, 17.806], [2.373, 2.379, 23.111], [4.153, 7.81, 17.981], [1.077, 4.129, 23.484], [9.095, 9.372, 21.722], [1.366, 9.387, 19.472], [10.439, 4.132, 19.863], [10.212, 7.624, 22.014], [10.208, 4.124, 22.009], [1.124, 9.368, 21.531], [7.623, 5.874, 23.112], [10.467, 0.476, 19.801], [6.697, 9.381, 19.402], [3.525, 7.631, 23.542], [1.484, 2.411, 19.379], [7.68, 7.473, 19.449], [2.489, 1.91, 17.452], [5.218, 0.655, 19.916], [6.372, 9.371, 21.527], [6.331, 7.625, 23.485], [9.298, 4.102, 18.054], [2.548, 0.689, 19.77], [6.327, 4.128, 23.483], [2.373, 5.88, 23.114], [2.776, 9.531, 17.9], [1.12, 2.373, 21.527], [8.679, 6.045, 17.083], [10.332, 5.714, 15.728], [6.371, 5.874, 21.526], [3.248, 7.587, 16.218], [1.121, 5.873, 21.529], [0.509, 5.523, 17.71], [6.439, 3.817, 15.137], [3.519, 0.63, 23.533], [9.092, 2.372, 21.719], [5.355, 6.187, 17.674], [1.082, 7.624, 23.49], [1.077, 0.629, 23.484], [7.692, 0.727, 19.574], [6.365, 5.881, 19.427], [5.178, 7.684, 19.879], [10.209, 0.623, 22.009], [7.958, 2.404, 17.711], [7.801, 2.505, 15.607], [10.526, 7.62, 19.838], [10.531, 2.35, 17.992], [5.097, 9.571, 13.802], [9.543, 3.77, 16.003], [5.734, 3.378, 12.633], [0.239, 9.316, 17.786], [8.806, 3.527, 12.577], [9.756, 9.589, 13.908], [1.803, 1.809, 12.452], [7.694, 1.575, 11.301], [3.976, 4.091, 16.73], [9.224, 7.715, 18.178], [6.698, 6.478, 14.95], [1.457, 10.436, 15.279], [0.78, 1.731, 16.047], [6.912, 1.061, 14.381]]}, "run_times": ["melt and quench of 2 cells with the learned potential PET-MAD, 64 runs (162 atoms): 1,989 to 7,762 s each on 4 vCPUs (AMD EPYC, Intel Xeon).", "r²SCAN relaxation, 128 runs (162 atoms): 109 to 644 s each on 16 vCPUs (AMD EPYC, Intel Xeon).", "HSE06 single point, 4 runs (162 atoms): 524 to 730 s each on 16 vCPUs (AMD EPYC)."]}